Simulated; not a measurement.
{"formula": "BaFePu2N4", "space_group": "Cmcm", "property": "magnetic ground state among collinear orders", "method": {"name": "r²SCAN", "program": "dft", "known_error": "On compounds of Ce, Yb and the actinides in our tests, it told rightly whether a magnet has a net moment or is an antiferromagnet in 29 of 41, and gave moments to 30 of 43 that have no magnetic order."}, "notes": ["The moments are spins alone, and a site's is that within a sphere whose radius is about 0.4 of its atom's shortest bond.", "A label such as N1 counts that element's sites, in the structure's order.", "The values with spin–orbit coupling rest on a further run, with no atom moved and the spins started along c. All the others leave it out. A small change in an actinide's spin doesn't show that the coupling matters little.", "The polarisation is averaged over about 0.1 eV.", "A partly filled 5f shell has several states in r²SCAN, and a calculation can end in one that is up to 0.1 eV per atom above the lowest, with another gap and another ranking of the magnetic orders. In our tests, r²SCAN's volumes for metals with moments on plutonium ran from 6% too small to 10% too large.", "The moments on plutonium are the spins alone, without the orbital moment, which opposes the spin and is usually as large or larger. The real moments on plutonium, and their order, may be quite different, and in many such metals they vanish.", "The fillings of the 5f orbitals in these states weren't compared, so some of the difference between them may not be a coupling of the spins.", "r²SCAN can give a metal moments that are too large, or that the real one lacks, and can choose the wrong order."], "caution": "Some of these results are doubtful; see the notes after them.", "values": {"magnetic_order": "ferrimagnetic", "kind_of_order_is_decided_in_this_method": true, "net_moment_μB_per_formula_unit": 4.0, "magnetisation_T": 0.37, "site_moments_μB": {"Fe": -3.08, "Pu": 3.67, "N1": -0.27, "N2": -0.23, "N3": -0.24}, "spin_polarisation_at_fermi_level_percent": 100, "whole_band_gap_of_the_insulating_spin_eV": 1.46, "with_spin_orbit": {"sizes_of_spin_moments_μB": {"Fe": 3.05, "Pu": 3.47, "N": 0.23}, "net_spin_moment_μB_per_formula_unit": 3.71}, "without_it_on_the_same_k_points": {"sizes_of_spin_moments_μB": {"Fe": 3.08, "Pu": 3.67, "N": 0.24}, "net_spin_moment_μB_per_formula_unit": 4.0}, "list_of_orders_from_another_structure_or_filling": [{"order": "the ground state's order (spins opposed in all of the Fe–Pu pairs at 2.96 Å, none of the Pu–Pu pairs at 3.42 Å, none at 3.56 Å, all of the Fe–Pu pairs at 4.25 Å and none of the Pu–Pu pairs at 4.91 Å)", "energy_meV_per_magnetic_atom": -137}, {"order": "spins opposed in all of the Fe–Pu pairs at 2.96 Å, all of the Pu–Pu pairs at 3.42 Å, all at 3.56 Å, none of the Fe–Pu pairs at 4.25 Å and all of the Pu–Pu pairs at 4.91 Å", "energy_meV_per_magnetic_atom": -93}, {"order": "spins opposed in half of the Fe–Pu pairs at 2.96 Å, all of the Pu–Pu pairs at 3.42 Å, half at 3.56 Å, none of the Fe–Pu pairs at 4.25 Å and none of the Pu–Pu pairs at 4.91 Å", "energy_meV_per_magnetic_atom": -80}, {"order": "parallel spins", "energy_meV_per_magnetic_atom": 0}]}, "structure": {"cell": {"a": 3.525, "b": 12.046, "c": 11.746}, "sites": [["Ba", "4c", 0, 0.0944, 0.25], ["Fe", "4c", 0, 0.827, 0.25], ["Pu", "8f", 0, 0.3676, 0.0522], ["N", "4a", 0, 0, 0], ["N", "4c", 0, 0.4107, 0.25], ["N", "8f", 0, 0.2529, 0.6067]], "relaxed_in": "r²SCAN", "starting_structure": "a calculated one from the Alexandria database"}, "ground_state": {"method": "r²SCAN", "program": "dft", "energy_above_hull_meV_per_atom": 0}, "notes_on_the_results": {"notes": ["By their coarse meshes of k-points, the list's energies can be several meV off.", "The runs in the list of orders had another structure, spin state or filling of the orbitals than the ground state, so their energies don't measure the coupling of its spins.", "Spins are opposed in all of the Fe–Pu pairs at 2.96 Å and in none of the Pu–Pu pairs at 3.42 Å. The pairs that N bridges at over 140° are Fe–N–Pu at 4.25 Å (173°), all opposed; and Pu–N–Pu at 4.65 Å (155°) and 4.91 Å (180°), all parallel.", "This is the lowest state found from 34 collinear starts. The list's distances and energies, per Fe or Pu atom, are from rougher runs with fewer k-points, on one structure close to the final one. With the two compared states relaxed and with the full k-points, this state lies 119 meV per Fe or Pu atom below parallel spins. The list leaves out further states, from +17.8 up.", "Parallel spins gain 27 meV per Fe or Pu atom when they are relaxed from the opposed order's symmetrised structure and larger moments. That shifts atoms by up to 0.13 Å, and the gain includes any tilts or other moves that come with it. The comparison of the orders is with that state.", "It is a half-metal, with its gap in the minority spin. DFT can miss strong correlation in the 5f bands of plutonium, so the real states at the Fermi level may be quite different.", "Without a U, r²SCAN may turn an insulating nitride with moments into a metal: in our tests HSE06 opened a gap of over 0.3 eV in 12 of 40 such metals."]}}